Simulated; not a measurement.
{"material": "amorphous SiO₂/largely crystalline HfO₂ with an oxide layer of 50% Ce and 50% Sr", "family": "dipole layers between amorphous silica and largely crystalline hafnia", "design": {"dopant": "Sr", "codopant": "Ce", "share": 50}, "added_cations_1e14_per_cm2": {"Ce": 3.63, "Sr": 3.63}, "method": "Learned potentials made this structure. NEP89 quenched the two films, and PET-MAD relaxed them, and then, with every mass set to 25 u, melted the middle of the stack at 5000 K, held it at 3200 K for 4.5 ps, cooled it to 1400 K in 9 ps and then to 100 K, and relaxed it. r²SCAN at 500 eV (PAW, Γ point, dipole correction) then relaxed it for up to 12 steps, towards 0.12 eV/Å. Atoms tagged 0 stayed where the potentials put them, and those tagged 2 moved as one body. The undoped stacks' and crystalline oxides' values were calculated beforehand in the DFT code, with the same PAW files. A threshold shift is the vacuum step of a blank, which is the same stack with a layer of HfO₂, less this stack's.", "check_against_measurements": "This method missed its check: for six elements, differences between mean shifts were 0.32 V off, where 0.25 was allowed and predicting no change gives 0.44. That supports a large change's direction, and not its size. The other quantities are unchecked. No measured shift was compared for Ce. Measured with Sr alone, in other stacks: the most negative of five caps of unknown dose (Kirsch et al., Applied Physics Letters, 2008), whose shifts were 0.25 to 0.6 V in size (Sivasubramani et al., VLSI Symposium 2007).", "limits": "There is no silicon channel, gate metal or fixed charge, and the layer was put at the interface by hand. The potentials have no explicit long-range electrostatics. PET-MAD's energies favour large dipoles more than r²SCAN's do, so it probably exaggerates differences between layers. The slab's free faces can set its gap. The melt's height is fixed by an assumed volume for each oxide, which the added thickness mostly repeats.", "note": "This is one small glass. Its step scatters from glass to glass by 0.6 to 1.2 V, depending on the layer, so only the mean of many is a prediction. A state's shares are as the DFT code divides it among the atoms, and another division would give other shares.", "zero_of_the_shifts": "The blank only adds HfO₂ to HfO₂, which should shift nothing, yet its vacuum step lies 0.26 ± 0.05 V from that of the stack with no layer, for an unknown cause. So the zero of these shifts is unsure by about that much, and those from the blank were mostly more negative than the measured ones.", "threshold_shift_of_all_cells_V": {"mean": -0.709, "standard_error": 0.071, "cells": 123, "mean_from_the_stack_with_no_layer": -0.44}, "r2SCAN": {"vacuum_step_hafnia_less_silica_eV": -1.034, "slab_gap_eV": 0.745, "highest_filled_state_shares": {"O": 0.94, "Si": 0.04, "Hf": 0.0, "Sr": 0.02, "Ce": 0.0}, "lowest_empty_state_shares": {"O": 0.04, "Si": 0.0, "Hf": 0.0, "Sr": 0.0, "Ce": 0.96}, "threshold_shift_V": -0.593, "largest_force_left_eV_per_angstrom": 0.067, "dopants": {"Ce": {"effective_coordination_number": 5.16, "oxygen_bond_angstrom": 2.256, "share_of_its_oxygens_on_Si": 0.32, "share_of_its_oxygens_on_Hf": 0.77}, "Sr": {"effective_coordination_number": 4.7, "oxygen_bond_angstrom": 2.499, "share_of_its_oxygens_on_Si": 0.67, "share_of_its_oxygens_on_Hf": 0.5}}, "Si_O_Si_bridges": 41, "oxygens_on_one_Si": 15, "O_O_bonds": 0}, "structure_from_the_learned_potentials": {"cell_angstrom": [10.5, 10.5, 29.0], "elements": "O O O Si O Si Si Si O O O O O O Si O Si Si O O O O O O Si O Si O O Si Si Si O Si O O O Si Si O O O O O O O O Si O O O Si O Si O O O O O O Si O Si O Si O Si O Si O Si O O O O O O O Hf O O O O O O Hf Hf Hf O Hf O Hf O O Hf O O O O O O O O O O Hf O O Hf O O O O Hf O Hf Hf O O O O Hf O Hf O O Hf O O O Hf Hf O O Hf Hf Hf Hf O Hf Hf O O Hf Sr O Ce Sr Ce Sr O O Sr O O O Ce O O O O Ce O O", "tags": "10100011111111100111100011000101010111110011101110101110000000100111000011211211212212221111122212121121122211221111222221211221111121222221222111111111111111111111", "positions_angstrom": [[7.754, 6.239, 9.679], [4.009, 0.845, 5.688], [2.943, 0.792, 12.987], [4.506, 9.771, 5.803], [3.148, 3.468, 6.155], [2.521, 4.906, 6.751], [4.5, 3.821, 8.621], [8.808, 2.99, 9.161], [5.313, 9.625, 12.384], [2.973, 5.065, 16.511], [5.884, 9.874, 9.692], [7.149, 8.146, 11.41], [3.689, 5.2, 12.845], [9.003, 6.386, 12.027], [6.396, 8.409, 12.797], [4.399, 2.02, 8.048], [7.486, 9.611, 5.994], [2.323, 0.208, 11.615], [1.258, 6.704, 12.407], [1.842, 9.204, 12.115], [4.666, 3.397, 10.19], [7.993, 0.663, 5.853], [10.472, 0.589, 6.237], [8.596, 8.468, 5.58], [5.123, 10.446, 10.964], [5.825, 4.776, 8.39], [9.773, 7.464, 6.136], [3.448, 8.718, 5.091], [9.188, 4.302, 8.265], [1.889, 7.73, 11.343], [3.411, 1.947, 6.75], [6.134, 2.917, 10.862], [0.634, 7.739, 5.246], [10.358, 1.878, 11.628], [2.069, 1.305, 7.408], [2.64, 7.064, 18.192], [5.357, 7.163, 13.101], [8.387, 7.226, 10.857], [3.618, 5.613, 17.966], [7.304, 2.981, 9.765], [2.666, 6.396, 6.043], [0.243, 10.16, 8.633], [9.288, 8.371, 10.102], [1.115, 1.032, 10.989], [0.615, 2.93, 12.677], [9.349, 5.873, 6.063], [3.466, 7.363, 11.233], [4.474, 6.322, 11.99], [1.287, 7.94, 9.853], [8.902, 1.745, 8.131], [7.169, 5.459, 15.604], [9.834, 4.478, 6.776], [5.439, 5.82, 10.8], [0.767, 2.834, 14.291], [9.811, 2.818, 10.412], [1.863, 9.152, 6.932], [10.144, 7.732, 7.712], [6.03, 9.548, 5.221], [9.42, 3.087, 5.971], [0.948, 4.583, 6.925], [9.185, 1.55, 6.531], [3.348, 5.159, 8.109], [6.185, 6.055, 9.376], [7.209, 9.273, 7.557], [2.166, 7.961, 5.817], [0.374, 1.458, 14.999], [10.49, 8.573, 9.063], [3.546, 0.029, 10.569], [1.078, 0.036, 7.293], [4.611, 9.432, 7.4], [5.838, 8.989, 8.355], [5.655, 7.423, 8.743], [3.211, 0.874, 15.741], [9.811, 3.04, 18.414], [1.556, 4.46, 23.856], [10.035, 8.45, 17.533], [0.308, 5.994, 18.092], [3.995, 0.951, 23.906], [1.183, 7.69, 16.783], [5.267, 2.662, 15.672], [1.592, 2.714, 21.9], [0.263, 6.499, 15.527], [1.555, 0.96, 23.853], [6.808, 7.955, 23.857], [8.344, 0.068, 19.302], [5.433, 4.454, 22.383], [0.185, 4.457, 22.381], [8.101, 6.204, 23.481], [10.05, 0.503, 17.453], [8.412, 1.635, 17.804], [2.893, 4.909, 19.304], [5.424, 0.575, 16.579], [0.322, 0.929, 20.184], [3.998, 4.453, 23.907], [5.433, 0.953, 22.384], [9.246, 0.956, 23.909], [5.139, 6.323, 17.982], [1.594, 9.705, 21.899], [0.451, 4.471, 20.312], [9.249, 4.455, 23.906], [1.256, 9.407, 15.533], [7.581, 5.13, 18.283], [9.564, 2.708, 22.091], [2.982, 1.794, 19.961], [5.412, 0.774, 20.287], [8.099, 9.703, 23.482], [9.569, 9.708, 22.093], [4.316, 2.703, 22.093], [1.336, 0.608, 16.613], [5.553, 4.48, 20.279], [6.843, 6.206, 21.897], [9.567, 6.206, 22.087], [4.182, 1.475, 17.928], [10.185, 9.625, 19.103], [5.37, 7.971, 20.314], [1.378, 6.194, 19.77], [8.098, 2.705, 23.483], [4.318, 9.702, 22.091], [6.844, 9.7, 21.9], [6.808, 4.457, 23.853], [1.557, 7.954, 23.85], [6.698, 9.486, 19.711], [1.594, 6.202, 21.894], [3.365, 2.969, 16.519], [1.719, 2.453, 17.593], [4.318, 6.203, 22.09], [0.182, 0.959, 22.383], [0.389, 7.999, 20.212], [7.621, 7.842, 19.077], [7.411, 0.449, 16.397], [4.931, 2.68, 19.539], [1.077, 2.671, 19.603], [9.249, 7.953, 23.903], [1.772, 9.839, 18.276], [0.185, 7.954, 22.378], [5.436, 7.952, 22.383], [2.849, 6.202, 23.479], [2.848, 2.705, 23.482], [3.998, 7.952, 23.907], [6.455, 6.246, 19.598], [2.849, 9.702, 23.481], [6.841, 2.704, 21.9], [6.805, 0.954, 23.853], [6.466, 4.114, 16.848], [8.246, 4.726, 13.405], [5.454, 9.709, 18.138], [1.831, 5.706, 14.209], [4.335, 2.828, 13.225], [9.569, 4.783, 16.982], [9.086, 10.28, 14.407], [6.592, 2.381, 18.373], [6.439, 3.633, 12.244], [6.669, 7.789, 16.324], [7.324, 8.675, 14.055], [4.589, 3.968, 17.866], [2.768, 7.427, 15.104], [3.43, 10.252, 19.614], [5.027, 9.486, 15.419], [10.398, 4.093, 14.832], [5.715, 1.402, 11.325], [2.327, 3.273, 14.661], [3.245, 9.436, 14.353], [9.295, 1.041, 12.433], [8.169, 3.112, 16.368]]}, "structure_after_r2SCAN": {"cell_angstrom": [10.5, 10.5, 29.0], "elements": "O O O Si O Si Si Si O O O O O O Si O Si Si O O O O O O Si O Si O O Si Si Si O Si O O O Si Si O O O O O O O O Si O O O Si O Si O O O O O O Si O Si O Si O Si O Si O Si O O O O O O O Hf O O O O O O Hf Hf Hf O Hf O Hf O O Hf O O O O O O O O O O Hf O O Hf O O O O Hf O Hf Hf O O O O Hf O Hf O O Hf O O O Hf Hf O O Hf Hf Hf Hf O Hf Hf O O Hf Sr O Ce Sr Ce Sr O O Sr O O O Ce O O O O Ce O O", "tags": "10100011111111100111100011000101010111110011101110101110000000100111000011211211212212221111122212121121122211221111222221211221111121222221222111111111111111111111", "positions_angstrom": [[7.719, 6.251, 9.755], [4.009, 0.845, 5.688], [2.851, 0.995, 12.882], [4.506, 9.771, 5.803], [3.148, 3.468, 6.155], [2.521, 4.906, 6.751], [4.486, 3.828, 8.62], [8.759, 3.003, 9.138], [5.179, 9.659, 12.321], [2.757, 5.423, 16.442], [5.838, 9.897, 9.675], [7.144, 8.254, 11.407], [3.58, 5.4, 12.852], [8.958, 6.471, 12.085], [6.34, 8.534, 12.766], [4.399, 2.02, 8.048], [7.486, 9.611, 5.994], [2.261, 0.369, 11.512], [1.2, 6.89, 12.33], [1.802, 9.371, 12.031], [4.617, 3.41, 10.196], [7.993, 0.663, 5.853], [10.472, 0.589, 6.237], [8.596, 8.468, 5.58], [5.057, 10.508, 10.913], [5.818, 4.781, 8.418], [9.773, 7.464, 6.136], [3.448, 8.718, 5.091], [9.188, 4.302, 8.265], [1.894, 7.885, 11.289], [3.411, 1.947, 6.75], [6.101, 2.928, 10.848], [0.634, 7.739, 5.246], [10.312, 2.031, 11.603], [2.069, 1.305, 7.408], [2.439, 7.436, 18.113], [5.393, 7.222, 13.086], [8.361, 7.282, 10.887], [3.41, 5.986, 17.894], [7.247, 2.971, 9.726], [2.666, 6.396, 6.043], [0.243, 10.16, 8.633], [9.298, 8.377, 10.107], [1.033, 1.172, 10.913], [0.607, 3.112, 12.585], [9.349, 5.873, 6.063], [3.475, 7.545, 11.247], [4.438, 6.457, 11.987], [1.324, 8.003, 9.788], [8.902, 1.745, 8.131], [7.02, 5.816, 15.553], [9.834, 4.478, 6.776], [5.35, 5.864, 10.801], [0.642, 3.128, 14.2], [9.743, 2.94, 10.397], [1.863, 9.152, 6.932], [10.144, 7.732, 7.712], [6.03, 9.548, 5.221], [9.42, 3.087, 5.971], [0.948, 4.583, 6.925], [9.185, 1.55, 6.531], [3.348, 5.159, 8.109], [6.16, 6.064, 9.405], [7.209, 9.273, 7.557], [2.166, 7.961, 5.817], [0.232, 1.775, 14.929], [10.48, 8.585, 9.05], [3.493, 0.174, 10.487], [1.078, 0.036, 7.293], [4.611, 9.432, 7.4], [5.838, 8.989, 8.355], [5.655, 7.423, 8.743], [3.065, 1.195, 15.681], [9.644, 3.464, 18.28], [1.344, 4.894, 23.749], [9.835, 8.864, 17.4], [0.085, 6.426, 17.99], [3.783, 1.384, 23.799], [0.966, 8.015, 16.687], [5.096, 3.027, 15.601], [1.379, 3.147, 21.793], [0.061, 6.812, 15.435], [1.343, 1.394, 23.746], [6.596, 8.388, 23.75], [8.145, 0.481, 19.201], [5.221, 4.888, 22.276], [-0.027, 4.89, 22.274], [7.889, 6.637, 23.374], [9.86, 0.904, 17.348], [8.235, 2.038, 17.734], [2.651, 5.257, 19.205], [5.227, 0.931, 16.484], [0.12, 1.36, 20.063], [3.786, 4.886, 23.8], [5.22, 1.386, 22.277], [9.034, 1.389, 23.802], [4.916, 6.725, 17.92], [1.381, 10.138, 21.792], [0.212, 4.89, 20.202], [9.037, 4.888, 23.8], [1.101, 9.742, 15.473], [7.393, 5.554, 18.182], [9.352, 3.141, 21.984], [2.8, 2.182, 19.878], [5.222, 1.183, 20.184], [7.887, 10.136, 23.375], [9.357, 10.142, 21.986], [4.104, 3.136, 21.986], [1.164, 0.957, 16.547], [5.345, 4.921, 20.178], [6.631, 6.639, 21.791], [9.355, 6.639, 21.98], [4.03, 1.876, 17.86], [9.975, 10.016, 18.996], [5.162, 8.406, 20.208], [1.151, 6.589, 19.678], [7.886, 3.138, 23.377], [4.106, 10.135, 21.984], [6.632, 10.133, 21.793], [6.596, 4.89, 23.747], [1.345, 8.387, 23.743], [6.505, 9.901, 19.627], [1.382, 6.635, 21.788], [3.193, 3.329, 16.454], [1.55, 2.797, 17.507], [4.106, 6.636, 21.984], [-0.03, 1.392, 22.276], [0.188, 8.411, 20.1], [7.445, 8.266, 19.006], [7.209, 0.864, 16.33], [4.765, 3.106, 19.466], [0.894, 3.094, 19.507], [9.037, 8.387, 23.796], [1.582, 10.23, 18.228], [-0.027, 8.388, 22.272], [5.224, 8.386, 22.277], [2.637, 6.636, 23.372], [2.636, 3.138, 23.375], [3.786, 8.386, 23.8], [6.264, 6.663, 19.51], [2.637, 10.135, 23.374], [6.629, 3.137, 21.794], [6.593, 1.387, 23.747], [6.28, 4.466, 16.764], [8.032, 4.888, 13.424], [5.248, 10.108, 18.063], [1.697, 5.978, 14.164], [4.166, 3.054, 13.108], [9.358, 5.182, 16.87], [8.898, 10.588, 14.459], [6.447, 2.852, 18.335], [6.366, 3.682, 12.218], [6.486, 8.126, 16.276], [7.211, 8.912, 14.036], [4.397, 4.369, 17.783], [2.588, 7.749, 15.051], [3.247, 10.664, 19.526], [4.882, 9.82, 15.334], [10.265, 4.395, 14.695], [5.7, 1.422, 11.328], [2.187, 3.58, 14.6], [3.075, 9.735, 14.303], [9.264, 1.222, 12.449], [7.987, 3.485, 16.26]]}, "run_times": ["melt and quench of 2 cells with the learned potential PET-MAD, 64 runs (164 atoms): 2,319 to 6,924 s each on 4 vCPUs (AMD EPYC, Intel Xeon).", "r²SCAN relaxation, 128 runs (164 atoms): 512 to 8,379 s each on 16 vCPUs (AMD EPYC, Intel Xeon).", "HSE06 single point, 4 runs (164 atoms): 915 to 1,430 s each on 16 vCPUs (Intel Xeon)."]}